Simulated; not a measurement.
{"formula": "LaAgO2", "space_group": "R-3m", "property": "Seebeck coefficient against doping and temperature", "of": {"carriers": "electrons"}, "method": {"name": "Boltzmann equation at a constant relaxation time, on HSE06's bands with spin–orbit coupling, as our own script fitted them to its levels and r²SCAN's", "program": "The DFT code and BoltzTraP2 26.3.1", "known_error": "In our only tests with gaps over 1 eV in r²SCAN, on three oxides and TiCoSb, whose gaps reach 2.2 eV, it fell short of all 14 measured coefficients, typically by a third."}, "notes": ["BoltzTraP2 interpolated the bands from 381 k-points that symmetry leaves distinct, and misses further points near the edges by about 1 meV.", "Each mass is that of one parabolic band with as many electrons and the same conductivity or Seebeck coefficient.", "The values without an axis are for grains of all orientations side by side.", "While one sign of carrier conducts, the coefficient depends on how the relaxation time changes with energy, and not on its length. The second set of values has scattering in proportion to the density of states, which in doped crystals missed measurements by more, nearly always falling short, and sometimes had the wrong sign.", "The highest power factor is sought among the dopings of 10¹⁷ to 10²¹ per cm³ that give the coefficient the carriers' own sign, and leave the Fermi level within 0.5 eV of the gap.", "Doping only moves the Fermi level in the static crystal's bands, which is crude at 10²¹ per cm³. Phonon drag and polarons are left out, and whether the crystal can be so doped or so heated isn't calculated.", "The remaining notes are on the crystal's structure and ground state.", "r²SCAN puts Cu's and Ag's filled d levels too high, so such a compound's gap is typically 0.8 to 1.5 eV too narrow, and can close."], "values": {"net_doping_per_cm3": [1e+18, 1e+19, 1e+20, 1e+21], "seebeck_coefficient_microvolt_per_K": {"300 K": [-576, -379, -191, -58], "600 K": [-668, -470, -276, -109], "900 K": [-724, -526, -330, -150]}, "seebeck_coefficient_with_scattering_by_density_of_states_microvolt_per_K": {"300 K": [-522, -326, -145, -26], "600 K": [-611, -413, -220, -56], "900 K": [-662, -464, -267, -87]}, "seebeck_coefficient_by_axis_microvolt_per_K": {"a": {"300 K": [-575, -378, -190, -57], "600 K": [-667, -469, -275, -108], "900 K": [-723, -525, -329, -150]}, "c": {"300 K": [-578, -381, -193, -59], "600 K": [-670, -472, -278, -110], "900 K": [-726, -528, -331, -151]}}, "conductivity_over_relaxation_time_1e18_per_ohm_m_s": {"300 K": [0.039, 0.39, 3.8, 32], "600 K": [0.035, 0.35, 3.5, 30], "900 K": [0.031, 0.31, 3.0, 26]}, "conductivity_over_relaxation_time_by_axis_1e18_per_ohm_m_s": {"a": {"300 K": [0.042, 0.42, 4.1, 35], "600 K": [0.038, 0.38, 3.7, 32], "900 K": [0.033, 0.33, 3.2, 28]}, "c": {"300 K": [0.033, 0.32, 3.2, 28], "600 K": [0.03, 0.3, 3.0, 26], "900 K": [0.026, 0.26, 2.6, 23]}}, "fermi_level_above_the_conduction_band_bottom_eV": {"300 K": [-0.11, -0.05, 0.02, 0.17], "600 K": [-0.27, -0.15, -0.03, 0.15], "900 K": [-0.47, -0.29, -0.1, 0.12]}, "conductivity_mass_in_electron_masses": {"300 K": [0.73, 0.73, 0.74, 0.87], "600 K": [0.8, 0.8, 0.82, 0.94], "900 K": [0.92, 0.92, 0.94, 1.1]}, "seebeck_mass_in_electron_masses": {"300 K": [1.9, 1.9, 1.9, 2.0], "600 K": [1.9, 1.9, 1.9, 2.0], "900 K": [2.0, 2.0, 2.0, 2.0]}, "highest_power_factor_over_relaxation_time_1e10_W_per_m_K2_s": {"300 K": 15, "600 K": 38, "900 K": 60}, "doping_at_that_power_factor_per_cm3": {"300 K": 2e+20, "600 K": 5e+20, "900 K": 9e+20}, "seebeck_coefficient_at_that_power_factor_microvolt_per_K": {"300 K": -139, "600 K": -147, "900 K": -158}, "gap_of_these_bands_eV": 4.19}, "structure": {"cell": {"a": 3.82, "c": 18.46}, "sites": [["Ag", "3a", 0, 0, 0], ["La", "3b", 0, 0, 0.5], ["O", "6c", 0, 0, 0.1105]], "relaxed_in": "r²SCAN", "starting_structure": "a calculated one from the Materials Project"}, "ground_state": {"method": "r²SCAN", "program": "dft", "energy_above_hull_meV_per_atom": 23, "magnetic_order": "none"}, "notes_on_the_results": {"notes": ["The bands are r²SCAN's, corrected by a fit to HSE06's own levels at 78 k-points. Near the edges the fit misses a point that is left out of it by about 7 meV, on average.", "The bands have a gap of 4.19 eV, against a gap of 3.21 eV in r²SCAN with spin–orbit coupling. HSE06 places f bands only roughly, so these results would be unreliable if the narrow f bands of La lay near a band edge, which this calculation doesn't tell.", "Within 0.3 eV of their bottom, the conduction bands have minima at the zone-boundary point k = (0.5, 0, 0.5) (3 valleys) and at Γ (one valley). Here k is in the reciprocal axes of the conventional cell. Valleys with a barrier of under 15 meV between them count as one."]}, "run_times": {"this_property": ["r²SCAN+SOC single point with band energies, 4 runs (4 atoms, 108 k-points): from 12 s (bands at 23 k-points) to 23 s (bands at 24 k-points) on 4 vCPUs (Intel Xeon), summing to 75 s.", "r²SCAN+SOC single point with band energies, 2 runs (4 atoms, 108 k-points): 9 s (bands at 116 k-points) and 13 s (bands at 240 k-points) on 16 vCPUs (Intel Xeon).", "Gaussian-process model of a hybrid's correction to the bands, 4 runs: 2 to 3 s each on 4 vCPUs (Intel Xeon), summing to 9 s.", "HSE06+SOC single point with band energies, 3 runs (4 atoms, 64 k-points, light settings): from 20 s (bands at 28 k-points) to 34 s (bands at 20 k-points) on 16 vCPUs, summing to 88 s.", "BoltzTraP2, band interpolation and Boltzmann transport (4 atoms, 4 bands, 381 irreducible k-points): 8 s on 4 vCPUs (Intel Xeon).", "BoltzTraP2, band interpolation and search for valleys (4 atoms, 4 bands, 381 irreducible k-points): 6 s on 4 vCPUs (Intel Xeon).", "Together these used 36 vCPU-minutes."]}}